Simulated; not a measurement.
{"formula": "BiCl", "space_group": "C2/m", "property": "Bader charges", "method": {"name": "r²SCAN+rVV10, with Bader's analysis of the density", "program": "our DFT code", "known_error": "In our tests on over 100 crystals, our DFT code's and VASP's mean charges of an element differed by 0.01 e in the median, and by about 0.3 e at most, in perchlorates, where our DFT code's match a calculation with all the electrons."}, "notes": ["Sites are numbered by element in the order of the structure's list, and are given only where an element's atoms differ by 0.05 e or more.", "A Bader charge is not an oxidation state: in a salt it's usually smaller, and in an alloy it also counts how the atoms share the space.", "Our own script averages the atoms' charges, and gives any maximum of the density on a bond between two like atoms of a non-metal or metalloid to those atoms.", "The values leave out spin–orbit coupling.", "The remaining notes are on the crystal's structure and ground state.", "The ground state's two gaps alone don't show whether spin–orbit coupling has inverted the bands.", "Without spin–orbit coupling, the gap in r²SCAN+rVV10 of a compound of Pb, Bi or Po can be far wider than the real one, as it is in PbTe and Bi₂Te₃.", "With spin–orbit coupling a gap in r²SCAN+rVV10 is usually too narrow, unless the bands are inverted, so it needn't be nearer the real one than the gap without."], "caution": "The crystal's structure or ground state is in some doubt; see the notes after the results.", "values": {"mean_charges_e": {"Bi": 0.63, "Cl": -0.63}, "charges_of_unlike_sites_e": {"Bi1": 0.16, "Bi2": 1.11}, "mean_basin_volumes_Å3": {"Bi": 31.6, "Cl": 30.6}}, "structure": {"cell": {"a": 12.751, "b": 4.16, "c": 9.965, "beta": 109.32}, "sites": [["Bi", "4i", 0.1636, 0, 0.4921], ["Bi", "4i", 0.2213, 0, 0.8143], ["Cl", "4i", 0.127, 0, 0.134], ["Cl", "4i", 0.432, 0, 0.233]], "relaxed_in": "r²SCAN+rVV10", "starting_structure": "a guess, made by putting other elements into another crystal's structure, and relaxing or resizing it with learned potentials"}, "ground_state": {"method": "r²SCAN+rVV10", "program": "our DFT code", "energy_above_hull_meV_per_atom": 40, "magnetic_order": "none"}, "notes_on_the_results": {"notes": ["The remaining notes are on the crystal's structure and ground state.", "The crystal's relaxation moved far from the starting structure.", "Another structure of this formula, one built by analogy with a form of BiBr, in space group C2/m too but with its atoms arranged differently, lies 8 meV per atom below the crystal."]}, "run_times": {"this_property": ["Our DFT code, r²SCAN+rVV10 single point with Bader charges (8 atoms, 150 k-points): 39 s on 4 vCPUs (Intel Xeon)."]}}